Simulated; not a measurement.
{"formula": "AlC4N2H4Br3", "space_group": "C2/c", "property": "lattice thermal conductivity", "of": {"temperature_K": 300}, "method": {"name": "the phonons' Boltzmann equation with three-phonon, four-phonon and isotope scattering, and wave-like tunnelling between branches, on forces from r²SCAN+rVV10", "program": "The DFT code, phono3py 4.13 and FourPhonon 1.3, with our own scripts for the force constants", "known_error": "In our tests near 300 K, some in PBEsol, crystals that were too anharmonic for this method or had imaginary modes came out at 0.3 to 4 times the measured value."}, "notes": ["An element's sites are numbered in the order in which the structure lists them.", "Wavevectors q are in the reciprocal axes of the conventional cell.", "The remaining notes are on the crystal's structure and ground state.", "The gap in r²SCAN+rVV10 is typically 20 to 30% too narrow, by our tests."], "caution": "Some of these results are doubtful; see the notes after them.", "structure": {"cell": {"a": 11.09, "b": 6.696, "c": 11.673, "beta": 103.91}, "sites": [["Al", "4e", 0, 0.2142, 0.25], ["C", "8f", 0.1691, 0.0998, 0.4857], ["C", "8f", 0.2361, 0.384, 0.4131], ["N", "8f", 0.1548, 0.2331, 0.3981], ["H", "8f", 0.1051, 0.0245, 0.9746], ["H", "8f", 0.2258, 0.4943, 0.3438], ["Br", "4e", 0, 0.8666, 0.25], ["Br", "8f", 0.1141, 0.3655, 0.1291]], "relaxed_in": "r²SCAN+rVV10", "starting_structure": "a measured one from the Crystallography Open Database"}, "values": {"conductivity_W_per_m_K": null}, "ground_state": {"method": "r²SCAN+rVV10", "program": "dft", "energy_above_hull_meV_per_atom": 199, "magnetic_order": "none"}, "notes_on_the_results": {"notes": ["The conductivity isn't settled, since the calculation gives its phonons a mean width of 35.3% of their frequencies, counting none as over 100%, which is too wide for the method, whose limit is 8%. That width may be the method's error, since the crystal has stiff bonds, with phonons up to 3210 cm⁻¹, and where such bonds swing, as in a molecular ion, this method can overstate four-phonon scattering. Without four-phonon scattering, whose calculated rates are unsure once they are so high, the mean width would be 2.3%. The fitted force constants give no imaginary phonon.", "Much of the heat would pass by tunnelling between modes, which this method overestimates in a crystal of weakly bound layers, chains or molecules. The solution itself came to 0.91 W/(m K), as a mean over directions. That and the figures below may be far off, and count as no values. In our tests, crystals that were too anharmonic mostly came out at 0.4 to 0.9 times their measured conductivities, but CuI at 4 times. The force constants were fitted to the forces in 70 randomly displaced supercells, with Born charges found by perturbation theory with r²SCAN.", "By direction, the solution came to 0.71 W/(m K) along a, 0.99 along b and 0.87 along c, and its principal values are 0.52, 0.99 and 1.22. The lowest lies 31° from a. The lowest isn't settled, since much of it is tunnelling between modes, which this method overestimates across weakly bound layers or chains. The middle principal value, 0.99, may be too high, since 94% of it is tunnelling between modes, which this method overestimates across weakly bound chains or molecules.", "The heat capacity is 1.39 MJ/(m³ K). In displacements as large as classical thermal motion's, the cubic forces are 12% of the harmonic ones. The strongest bonds set that figure, which says little of a loosely held atom. Over all the modes, most of which carry little heat, the phonons' widths are on average 35.3% of their frequencies, and would be 2.3% without four-phonon scattering. Four-phonon collisions make 45% of the scattering of those that carry the heat.", "Half of the heat is carried by phonons below 201 cm⁻¹, and nine tenths below 409, in a spectrum that reaches 3210 and whose widest gap runs from 1647 to 3199. Half is carried by free paths of over 1.9 nm, in modes that hold 3.0% of the heat capacity. Half is carried by phonons that are faster than 1.8 km/s, and half by those that live longer than 1.0 ps. These medians follow whichever modes still carry the heat, so more scattering can raise them.", "By frequency, in steps of 50 cm⁻¹ from zero, the shares of the heat are 33, 7, 2, 9, 30, 7, 2, 1 and 9%, with 2% above 450. By branch, counted from the lowest at each wavevector, the first 6 carry 10, 7, 11, 2, 2 and 1%, and the other 78 together 67%.", "These are the 8 modes with the largest shares of the heat on this mesh of 210 wavevectors, each with its number of equivalent wavevectors, its frequency, speed and lifetime, and their joint share: branch 3 at q = (1/5, 1/7, 0), ×4, 29 cm⁻¹, 4.4 km/s, 1.1 ps, 3.0%; branch 3 at q = (1/5, 0, −1/3), ×2, 25 cm⁻¹, 3.7 km/s, 1.6 ps, 2.4%; branch 3 at q = (0, 1/7, 0), ×2, 18 cm⁻¹, 2.5 km/s, 4.3 ps, 2.2%; branch 1 at q = (1/5, 0, 0), ×2, 9 cm⁻¹, 1.6 km/s, 11 ps, 1.9%; branch 1 at q = (1/5, 0, 1/3), ×2, 20 cm⁻¹, 2.0 km/s, 4.5 ps, 1.5%; branch 2 at q = (1/5, 1/7, −1/3), ×4, 25 cm⁻¹, 3.7 km/s, 0.48 ps, 1.1%; branch 2 at q = (0, 0, 1/3), ×2, 16 cm⁻¹, 1.6 km/s, 2.9 ps, 0.9%; branch 1 at q = (1/5, 1/7, 0), ×4, 13 cm⁻¹, 1.7 km/s, 2.2 ps, 0.9%. The modes nearest Γ also stand for the longer waves that the mesh misses, so their shares, and those of the lowest frequencies, depend on the mesh. The four-phonon rates are sampled at random, so the lifetime and share of a mode that is scattered mostly that way can be far off.", "It would be 91% higher without four-phonon scattering, the same with one isotope of each element, and the same by relaxation times, which treat every collision as resisting the flow. The rise without four-phonon scattering is more than those collisions' share suggests, partly since it rests on modes with little other scattering, which are sampled coarsely. Tunnelling between modes gives 79% of it, or 0.72 W/(m K), which is left out of the shares of the heat above. In grains of 100 nm, whose walls scatter every phonon, it is 0.91 W/(m K), or 100% as much. That includes 0.72 W/(m K) of tunnelling, which was calculated again with the walls' scattering added to the modes' widths. Of the heat in those grains, tunnelling aside, half is carried below 201 cm⁻¹ and nine tenths below 409, and the lowest three branches carry 27%. Tunnelling isn't calculated again for the mean values without four-phonon scattering and with one isotope of each element, but is held at 0.72 W/(m K).", "By the fitted force constants, the lowest optical mode at Γ is 37 cm⁻¹, with 91% of its kinetic energy on Br (67% on Br1 and 24% on Br2); and the lowest mode of the waves that double the cell, at q = (0, 0, 1/2), is 23 cm⁻¹, with 75% of its kinetic energy on Br (44% on Br2 and 31% on Br1) and 11% on C. Under 40 cm⁻¹ the fit can be off by tens of cm⁻¹, and can hide a weak instability. A mode can be low because its atoms are heavy, so these shares needn't show which atom is held most loosely.", "At 300 K its phonons are strongly damped. Heat then also shifts their frequencies, which is left out, and can change the value by a third or more. The widths and the four-phonon share may be too high, and the conductivity too low, since the crystal has stiff bonds, with phonons up to 3210 cm⁻¹, and where such bonds swing, as in a molecular ion, this method can overstate four-phonon scattering. Hydrogen's zero-point motion is large, and its effect on the force constants is left out. In our test, r²SCAN gave LiH 1.5 times its measured conductivity, and NaH 3 times a pressed pellet's.", "A separate calculation of its harmonic spectrum, by frozen waves, found no imaginary mode at its own wavevectors."]}, "run_times": {"this_property": ["Drawing of randomly displaced supercells: 3 s on 4 vCPUs (AMD EPYC).", "r²SCAN+rVV10 single point, 74 runs: from 5 s (84 atoms, 4 k-points) to 21 s (140 atoms, 4 k-points) on 16 vCPUs, summing to 13 min.", "r²SCAN DFPT permittivity and Born charges with their ground state (28 atoms, 42 k-points, further k-points of its own for the field's response): 18 s on 16 vCPUs (AMD EPYC).", "phono3py and FourPhonon, phonon Boltzmann transport with three-phonon scattering and randomly sampled four-phonon processes, after a fit of force constants to given forces (28 atoms, 210 three-phonon q-points): 8.7 min on 16 vCPUs (AMD EPYC).", "Together these used 5.8 vCPU-hours."]}}